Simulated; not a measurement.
{"formula": "Sr4SnS5", "space_group": "I4", "property": "infrared spectrum", "method": {"name": "r²SCAN+rVV10, from the harmonic vibrations at Γ and the Born charges, with the response to a field in r²SCAN", "program": "dft", "known_error": "In our tests of r²SCAN on 200 measured infrared and Raman lines of 41 crystals, half of the frequencies were within 1.6% and nine in ten within 7%, soft ones worst, but no intensity was compared with a measurement."}, "notes": ["By symmetry, the optical modes are 6B, seen in Raman spectra alone; and 7A + 7E, seen in both Raman and infrared spectra.", "Only a few kinds of bond are examined in naming a mode's motion, so it may also stretch others.", "The lines are at their harmonic, transverse frequencies. Stability away from Γ wasn't calculated. Intensities are areas, averaged over directions and for a mole of the formula as it's written. A relative one has the largest as 100, and is null where symmetry forbids the line. Brackets give the direction of the field that is absorbed. Only the main shares of the kinetic energy are given.", "The values leave out spin–orbit coupling.", "The remaining notes are on the crystal's structure and ground state.", "The gap in r²SCAN+rVV10 is typically 20 to 30% too narrow, by our tests."], "values": {"infrared_active_lines": 14, "strongest_line_cm-1": 152, "its_intensity_km_per_mol": 1427, "total_intensity_km_per_mol": 4227, "highest_polar_longitudinal_frequency_cm-1": 290, "lines": [{"frequency_cm-1": 62, "symmetry": "E (⊥ c)", "relative_intensity": 31, "raman_active": true, "kinetic_energy": "Sn 69%, Sr 18%", "motion": "stretches Sn–S antisymmetrically"}, {"frequency_cm-1": 79, "symmetry": "A (∥ c)", "relative_intensity": 2, "raman_active": true, "kinetic_energy": "Sn 55%, Sr 23%, S 22%"}, {"frequency_cm-1": 99, "symmetry": "B", "relative_intensity": null, "raman_active": true, "kinetic_energy": "Sr 87%"}, {"frequency_cm-1": 101, "symmetry": "E (⊥ c)", "relative_intensity": 1, "raman_active": true, "kinetic_energy": "Sr 84%, S 16%"}, {"frequency_cm-1": 111, "symmetry": "B", "relative_intensity": null, "raman_active": true, "kinetic_energy": "Sr 96%"}, {"frequency_cm-1": 113, "symmetry": "A (∥ c)", "relative_intensity": 0, "raman_active": true, "kinetic_energy": "Sr 94%"}, {"frequency_cm-1": 131, "symmetry": "E (⊥ c)", "relative_intensity": 1, "raman_active": true, "kinetic_energy": "Sr 82%"}, {"frequency_cm-1": 137, "symmetry": "A (∥ c)", "relative_intensity": 1, "raman_active": true, "kinetic_energy": "Sr 89%"}, {"frequency_cm-1": 143, "symmetry": "B", "relative_intensity": null, "raman_active": true, "kinetic_energy": "Sr 90%"}, {"frequency_cm-1": 152, "symmetry": "E (⊥ c)", "relative_intensity": 100, "raman_active": true, "kinetic_energy": "S 72%, Sr 27%"}, {"frequency_cm-1": 185, "symmetry": "A (∥ c)", "relative_intensity": 4, "raman_active": true, "kinetic_energy": "S 78%", "motion": "stretches Sn–S antisymmetrically"}, {"frequency_cm-1": 192, "symmetry": "B", "relative_intensity": null, "raman_active": true, "kinetic_energy": "S 90%", "motion": "stretches Sn–S antisymmetrically"}, {"frequency_cm-1": 197, "symmetry": "A (∥ c)", "relative_intensity": 69, "raman_active": true, "kinetic_energy": "S 77%, Sr 21%"}, {"frequency_cm-1": 203, "symmetry": "E (⊥ c)", "relative_intensity": 31, "raman_active": true, "kinetic_energy": "S 84%, Sr 16%", "motion": "turns SnS₅ groups"}, {"frequency_cm-1": 212, "symmetry": "E (⊥ c)", "relative_intensity": 32, "raman_active": true, "kinetic_energy": "S 87%", "motion": "bends SnS₅ groups"}, {"frequency_cm-1": 212, "symmetry": "A (∥ c)", "relative_intensity": 10, "raman_active": true, "kinetic_energy": "S 90%", "motion": "turns SnS₅ groups"}, {"frequency_cm-1": 212, "symmetry": "B", "relative_intensity": null, "raman_active": true, "kinetic_energy": "S 86%", "motion": "bends SnS₅ groups"}, {"frequency_cm-1": 226, "symmetry": "A (∥ c)", "relative_intensity": 7, "raman_active": true, "kinetic_energy": "S 92%", "motion": "stretches Sn–S symmetrically"}, {"frequency_cm-1": 227, "symmetry": "E (⊥ c)", "relative_intensity": 6, "raman_active": true, "kinetic_energy": "S 94%", "motion": "bends SnS₅ groups"}, {"frequency_cm-1": 232, "symmetry": "B", "relative_intensity": null, "raman_active": true, "kinetic_energy": "S 96%", "motion": "bends SnS₅ groups"}]}, "structure": {"cell": {"a": 9.461, "c": 6.015}, "sites": [["Sr", "8c", 0.1014, 0.2993, 0], ["Sn", "2a", 0, 0, 0.4887], ["S", "2a", 0, 0, 0.0578], ["S", "8c", 0.0999, 0.3, 0.4983]], "relaxed_in": "r²SCAN+rVV10", "starting_structure": "a calculated one from the Alexandria database"}, "ground_state": {"method": "r²SCAN+rVV10", "program": "dft", "energy_above_hull_meV_per_atom": 24, "magnetic_order": "none"}, "notes_on_the_results": {"notes": ["The Born charges, as means over directions and each element's atoms, are 2.39 for Sr, 3.31 for Sn and −2.58 for S. A line's dipole needn't follow from the mean Born charges, since their principal values run from −3.83 to −1.99 for S."]}, "run_times": {"this_property": ["r²SCAN+rVV10 finite-difference Γ-point phonons with their ground state (10 atoms, 48 k-points): 59 s on 16 vCPUs (Intel Xeon).", "r²SCAN DFPT permittivity and Born charges with their ground state (10 atoms, 48 k-points, 192-point k-mesh for the density and further k-points of its own for the field's response): 54 s on 16 vCPUs (AMD EPYC).", "Together these used 30 vCPU-minutes."]}}